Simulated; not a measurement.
{"formula": "CuAlHfS4", "space_group": "Imma", "property": "Seebeck coefficient against doping and temperature", "of": {"carriers": "electrons"}, "method": {"name": "Boltzmann equation at a constant relaxation time, on r²SCAN's bands with spin–orbit coupling", "program": "The DFT code and BoltzTraP2 26.3.1", "known_error": "In our tests on 18 doped crystals with gaps under 1 eV in r²SCAN, it missed 76 measured coefficients by 24 μV/K in the median, and nine in ten by under 100."}, "notes": ["BoltzTraP2 interpolated the bands from 162 k-points that symmetry leaves distinct, and misses further points near the edges by about 2 meV.", "The undoped values hang on the gap, and the coefficient above all on the assumption that electrons and holes have the same relaxation time. At 300 K they hold only for a perfect crystal, since a real one's defects can outnumber so few carriers.", "Each mass is that of one parabolic band with as many electrons and the same conductivity or Seebeck coefficient. Those are of the electrons alone, and count the undoped crystal's own among them.", "The values without an axis are for grains of all orientations side by side.", "While one sign of carrier conducts, the coefficient depends on how the relaxation time changes with energy, and not on its length. The second set of values has scattering in proportion to the density of states, which in doped crystals missed measurements by more, nearly always falling short, and sometimes had the wrong sign.", "Doping only moves the Fermi level in the static crystal's bands, which is crude at 10²¹ per cm³. Phonon drag and polarons are left out, and whether the crystal can be so doped or so heated isn't calculated.", "The remaining notes are on the crystal's structure and ground state.", "r²SCAN puts Cu's and Ag's filled d levels too high, so such a compound's gap is typically 0.6 to 1.1 eV too narrow, and can close."], "caution": "Some of these results are doubtful; see the notes after them.", "values": {"net_doping_per_cm3": [1e+18, 1e+19, 1e+20, 1e+21], "seebeck_coefficient_microvolt_per_K": {"300 K": [-328, -151, -49, null], "600 K": [-243, -237, -102, null], "900 K": [-95, -192, -152, null]}, "seebeck_coefficient_with_scattering_by_density_of_states_microvolt_per_K": {"300 K": [-266, -98, -12, null], "600 K": [-307, -171, -33, null], "900 K": [-222, -192, -63, null]}, "seebeck_coefficient_by_axis_microvolt_per_K": {"a": {"300 K": [-327, -150, -48, null], "600 K": [-281, -236, -98, null], "900 K": [-150, -214, -143, null]}, "b": {"300 K": [-333, -156, -57, null], "600 K": [-221, -250, -124, null], "900 K": [-78, -200, -184, null]}, "c": {"300 K": [-325, -148, -42, null], "600 K": [-172, -225, -83, null], "900 K": [14, -122, -121, null]}}, "conductivity_over_relaxation_time_1e18_per_ohm_m_s": {"300 K": [0.1, 0.96, 7.0, null], "600 K": [0.16, 0.85, 6.6, null], "900 K": [0.8, 1.1, 6.1, null]}, "conductivity_over_relaxation_time_by_axis_1e18_per_ohm_m_s": {"a": {"300 K": [0.18, 1.6, 12, null], "600 K": [0.27, 1.4, 11, null], "900 K": [1.2, 1.8, 10, null]}, "b": {"300 K": [0.068, 0.65, 5.3, null], "600 K": [0.12, 0.6, 5.3, null], "900 K": [0.65, 0.89, 5.4, null]}, "c": {"300 K": [0.064, 0.59, 3.9, null], "600 K": [0.1, 0.5, 3.5, null], "900 K": [0.52, 0.65, 3.0, null]}}, "undoped_seebeck_coefficient_microvolt_per_K": {"300 K": -288, "600 K": -117, "900 K": -78}, "undoped_seebeck_coefficient_with_scattering_by_density_of_states_microvolt_per_K": {"300 K": -623, "600 K": -328, "900 K": -225}, "undoped_seebeck_coefficient_by_axis_microvolt_per_K": {"a": {"300 K": -409, "600 K": -189, "900 K": -137}, "b": {"300 K": -197, "600 K": -69, "900 K": -57}, "c": {"300 K": -113, "600 K": -7, "900 K": 35}}, "undoped_conductivity_over_relaxation_time_1e18_per_ohm_m_s": {"300 K": 0.001, "600 K": 0.12, "900 K": 0.78}, "undoped_conductivity_over_relaxation_time_by_axis_1e18_per_ohm_m_s": {"a": {"300 K": 0.0016, "600 K": 0.19, "900 K": 1.2}, "b": {"300 K": 0.00072, "600 K": 0.094, "900 K": 0.64}, "c": {"300 K": 0.00073, "600 K": 0.086, "900 K": 0.51}}, "undoped_carriers_of_each_sign_per_cm3": {"300 K": 7100000000000000.0, "600 K": 1e+18, "900 K": 7.5e+18}, "fermi_level_above_the_conduction_band_bottom_eV": {"300 K": [-0.03, 0.05, 0.22, null], "600 K": [-0.1, 0.0, 0.2, null], "900 K": [-0.09, -0.04, 0.17, null]}, "conductivity_mass_in_electron_masses": {"300 K": [0.27, 0.29, 0.4, null], "600 K": [0.32, 0.34, 0.43, null], "900 K": [0.39, 0.39, 0.46, null]}, "seebeck_mass_in_electron_masses": {"300 K": [0.27, 0.29, 0.36, null], "600 K": [0.31, 0.32, 0.4, null], "900 K": [0.37, 0.37, 0.45, null]}, "highest_power_factor_over_relaxation_time_1e10_W_per_m_K2_s": {"300 K": 3.2, "600 K": 9.7, "900 K": 19}, "doping_at_that_power_factor_per_cm3": {"300 K": 4e+20, "600 K": 4e+20, "900 K": 5e+20}, "seebeck_coefficient_at_that_power_factor_microvolt_per_K": {"300 K": -39, "600 K": -67, "900 K": -90}, "with_a_coefficient_of_at_least_100_microvolt_per_K": {"highest_power_factor_over_relaxation_time_1e10_W_per_m_K2_s": {"300 K": 2.2, "600 K": 7.0, "900 K": 19}, "doping_at_that_power_factor_per_cm3": {"300 K": 1e+19, "600 K": 1e+20, "900 K": 4e+20}, "seebeck_coefficient_at_that_power_factor_microvolt_per_K": {"300 K": -131, "600 K": -101, "900 K": -100}}, "gap_of_these_bands_eV": 0.37}, "structure": {"cell": {"a": 7.129, "b": 7.208, "c": 10.253}, "sites": [["Cu", "4e", 0, 0.25, 0.6332], ["Al", "4c", 0.25, 0.25, 0.25], ["Hf", "4a", 0, 0, 0], ["S", "8h", 0, 0.0218, 0.2481], ["S", "8i", 0.2486, 0.25, 0.0067]], "relaxed_in": "r²SCAN", "starting_structure": "a calculated one from the Alexandria database"}, "ground_state": {"method": "r²SCAN", "program": "dft", "energy_above_hull_meV_per_atom": 40, "magnetic_order": "none"}, "notes_on_the_results": {"notes": ["The undoped crystal's own electrons and holes change the coefficient by 10 μV/K or more up to 10¹⁸ per cm³ at 600 K and up to 10¹⁹ at 900 K, and the second set's often at heavier doping and lower temperature too. Those values hang on the gap, and on giving electrons and holes the same relaxation time. r²SCAN usually makes a gap too narrow. HSE06 gives these bands a gap of 1.08 eV.", "The bands have a gap of 0.37 eV, against a gap of 0.37 eV without spin–orbit coupling.", "Within 0.3 eV of their bottom, the conduction bands have minima at Γ (one valley).", "A null Seebeck coefficient at one doping is where the Fermi level would lie over 0.5 eV beyond the gap, which wasn't calculated.", "The highest power factor is sought among the dopings of 10¹⁷ to 10²¹ per cm³ that give the coefficient the carriers' own sign, and leave the Fermi level within 0.5 eV of the gap. At 300, 600 and 900 K its coefficient is under 100 μV/K in size, so the carriers' own conduction of heat would leave a poor thermoelectric."]}, "run_times": {"this_property": ["r²SCAN+SOC single point with band energies, 4 runs (14 atoms, 72 k-points): from 8 s (bands at 10 k-points) to 44 s (bands at 74 k-points) on 16 vCPUs, summing to 97 s.", "BoltzTraP2, band interpolation and Boltzmann transport (14 atoms, 10 bands, 162 irreducible k-points): 9 s on 4 vCPUs (AMD EPYC).", "BoltzTraP2, band interpolation and search for valleys (14 atoms, 10 bands, 162 irreducible k-points): 6 s on 4 vCPUs (AMD EPYC).", "Together these used 27 vCPU-minutes."]}}